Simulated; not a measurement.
{"formula": "C12H36AgBiI12N4", "space_group": "P-1", "property": "surface energy and band edges", "of": {"face": "(0 1 0)", "terminations": ["I (out of HI), with H at 0.23 Å and H at 0.84 Å beneath it as cut", "I, with I at 0.25 Å, H (out of HI) at 0.60 Å and I at 0.97 Å beneath it as cut"]}, "method": {"name": "r²SCAN+rVV10 on a slab", "program": "dft"}, "notes": ["The cut isn't flat, but goes round some atoms.", "The cut breaks 1.9 Ag–I (3.37 to 3.39 Å) bonds per nm², besides 1.9 H–I (2.67 to 2.77 Å) contacts, for the two new faces together.", "The slab's two sides differ, so its energy and stress are their means, and any pair of numbers is in the order of the terminations.", "The slab is bare and stoichiometric. A learned potential (PET-OMat) chose its cut.", "The values leave out spin–orbit coupling.", "The remaining notes are on the crystal's structure and ground state.", "r²SCAN+rVV10 puts Cu's and Ag's filled d levels too high, so such a compound's gap is typically 0.6 to 1.1 eV too narrow, and can close.", "With spin–orbit coupling a gap in r²SCAN+rVV10 is usually too narrow, so it needn't be nearer the real one than the gap without."], "caution": "Some of these results are doubtful; see the notes after them.", "values": {"mean_surface_energy_J_per_m2": null, "ionisation_energy_eV": null, "electron_affinity_eV": null}, "structure": {"cell": {"a": 8.63, "b": 9.34, "c": 12.122, "alpha": 90.06, "beta": 95.14, "gamma": 90.77}, "sites": [["Ag", "1a", 0, 0, 0], ["Bi", "1e", 0.5, 0.5, 0], ["C", "2i", 0.0341, 0.5883, 0.3389], ["C", "2i", 0.0861, 0.4767, 0.259], ["C", "2i", 0.1762, 0.6601, 0.3985], ["C", "2i", 0.3209, 0.1666, 0.6331], ["C", "2i", 0.4142, 0.9967, 0.7812], ["C", "2i", 0.4533, 0.0716, 0.676], ["N", "2i", 0.0515, 0.5968, 0.8006], ["N", "2i", 0.4536, 0.0954, 0.1763], ["H", "2i", 0.0179, 0.6829, 0.8452], ["H", "2i", 0.0368, 0.4641, 0.6019], ["H", "2i", 0.038, 0.3317, 0.7063], ["H", "2i", 0.1117, 0.5275, 0.8545], ["H", "2i", 0.1269, 0.6344, 0.746], ["H", "2i", 0.1536, 0.5242, 0.1961], ["H", "2i", 0.1549, 0.3938, 0.3026], ["H", "2i", 0.2353, 0.7311, 0.3443], ["H", "2i", 0.2137, 0.1077, 0.6086], ["H", "2i", 0.2583, 0.5846, 0.4383], ["H", "2i", 0.2998, 0.2517, 0.6912], ["H", "2i", 0.3115, 0.9273, 0.7677], ["H", "2i", 0.3473, 0.0431, 0.1744], ["H", "2i", 0.3946, 0.0732, 0.8464], ["H", "2i", 0.4481, 0.186, 0.2244], ["H", "2i", 0.4406, 0.864, 0.3057], ["H", "2i", 0.4699, 0.1314, 0.098], ["H", "2i", 0.4767, -0.0079, 0.6135], ["I", "2i", 0.0502, 0.0234, 0.2235], ["I", "2i", 0.1124, 0.7958, 0.5318], ["I", "2i", 0.2029, 0.3081, 0.9766], ["I", "2i", 0.3006, 0.7687, 0.0286], ["I", "2i", 0.3808, 0.2762, 0.4855], ["I", "2i", 0.4591, 0.5419, 0.7471]], "relaxed_in": "r²SCAN+rVV10", "starting_structure": "a measured one from the Crystallography Open Database", "slab": {"atoms": 198, "thickness_A": 28.0, "surface_cell": {"a": 8.63, "b": 12.12, "gamma": 84.9}}}, "ground_state": {"method": "r²SCAN+rVV10", "program": "dft", "energy_above_hull_meV_per_atom": 63, "magnetic_order": "none"}, "notes_on_the_results": {"notes": ["As cut, the slab seems to have an electric field inside, from a polar cut or from charge that passes between its sides, and it wasn't relaxed. Another termination of this face needn't have one. Such a field tilts a slab's levels, and makes its energy depend on its thickness. So its figures are unreliable, and none is given as a value.", "The remaining notes are on the crystal's structure and ground state.", "The ground state's band edges weren't searched for again with spin–orbit coupling, so its gap with that may be too wide."], "on_the_method": {"known_error": "None applies, since it gives no value."}}, "run_times": {"this_property": ["The learned potential PET-OMat, first guess at the structure, which DFT may not use (66 atoms): 28 s on 4 vCPUs (Intel Xeon).", "The learned potential PET-OMat, screening and relaxations of candidate slabs, 10 runs: from 7 s (at most 128 atoms) to 26 min (at most 200 atoms, 13 faces) on 16 vCPUs, summing to 52 min.", "r²SCAN+rVV10 relaxation in a fixed cell, 4 runs (4 k-points, cell with vacuum): from 42 s (66 atoms, 6 steps) to 5.6 min (198 atoms, 8 steps) on 16 vCPUs (Intel Xeon), summing to 13 min.", "r²SCAN+rVV10 single point, 23 runs: from 13 s (66 atoms, 20 k-points) to 12 min (198 atoms, 30 k-points, cell with vacuum) on 16 vCPUs, summing to 60 min.", "r²SCAN+rVV10 single point with band energies, 4 runs: from 15 s (66 atoms, 8 k-points, bands at 1 k-point) to 4.7 min (198 atoms, 4 k-points, bands at 14 k-points, cell with vacuum) on 16 vCPUs (Intel Xeon), summing to 7.0 min.", "HSE06 single point with band energies (66 atoms, 6 k-points, bands at 5 k-points): 62 s on 32 vCPUs (Intel Xeon).", "HSE06 single point, 2 runs (cell with vacuum): 67 s (132 atoms, 1 k-point) and 97 s (66 atoms, 4 k-points) on 16 vCPUs.", "Together these used 37 vCPU-hours.", "These runs were for 7 cuts of its faces together."]}}